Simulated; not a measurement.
{"formula": "C5H12BaCl2O11P2", "space_group": "C2/m", "property": "relaxed structure and formation energy", "method": {"name": "r²SCAN+rVV10", "program": "dft", "known_error": "On molecular and organic crystals with hydrogen in our tests, none with a Hubbard U, it put 14 formation energies 0.1 eV per atom below their measured enthalpies, and made volumes 5% too small, on average. Its competing phases and elements may have used any of our builds. Put on one zero, their energies agreed within 0.13 meV per atom in nine of ten, but about one magnetic run in fifty ended in another state."}, "notes": ["The hull is built from a list of measured and predicted phases of these elements, in the same method. Most of those were relaxed by a learned potential and then loosely by DFT, which in a few left the potential's cell as it was.", "The formation energy leaves out zero-point energy, which matters with so much hydrogen.", "An organic compound can lie far above the hull and still keep, since its bonds change only over high barriers.", "The groups are judged by their atoms' distances, and leave out bonds to metals.", "A label such as H1 counts that element's sites, in the structure's order.", "Our list of phases has no other structure of this formula, so none was compared.", "The gap in r²SCAN+rVV10 is typically 20 to 30% too narrow, by our tests."], "values": {"formation_energy_eV_per_atom": -1.177, "energy_above_hull_meV_per_atom": 195, "cohesive_energy_eV_per_atom": 4.51, "band_gap_eV": 4.72, "gap_is_direct": false, "least_direct_gap_eV": 4.73, "density_g_per_cm3": 2.33, "volume_Å3_per_atom": 11.2, "magnetic_order": "none", "covalent_groups_of_non_metals_per_formula_unit": {"C5H6Cl2O8P2": 1, "H2O": 3}, "dimensions_of_bonding": 2, "is_polar": false, "nearest_neighbours_Å": {"H–O": 0.97, "H–C": 1.09, "C–O": 1.2, "P–O": 1.49, "C–Cl": 1.79, "Ba–O": 2.69}, "neighbours": {"Ba": "10 O at 2.69 to 3.00 Å", "H1, H2, H5 and H7": "1 C at 1.09 Å", "H3 and H4": "1 O at 0.97 to 0.98 Å, facing 1 O at 1.83 to 1.85 Å (O–H···O 163 to 173°)", "H6": "1 O at 0.97 Å, facing 1 O at 2.01 Å (O–H···O 157°)", "C1 and C2": "3 H at 1.09 Å and 1 C at 1.49 Å", "C3 and C4": "2 O (1 at 1.20 to 1.21 and 1 at 1.35 to 1.37 Å) and 1 C at 1.49 Å", "C5": "2 Cl at 1.79 Å and 2 P at 1.86 Å", "P1 and P2": "3 O at 1.49 to 1.66 Å and 1 C at 1.86 Å", "O1": "2 H at 0.97 Å (107° apart) and 1 Ba at 2.69 Å", "O2": "1 C at 1.20 Å", "O3": "1 C at 1.21 Å and 1 Ba at 2.75 Å", "O4 and O5": "1 C at 1.35 to 1.37 Å and 1 P at 1.65 to 1.66 Å (C–O–P 118 to 119°)", "O6": "1 P at 1.49 Å", "O7": "2 H at 0.97 and 0.98 Å (106° apart) and 2 Ba at 2.86 and 2.90 Å (Ba–O–Ba 89°)", "O8": "1 P at 1.49 Å and 2 Ba at 2.78 and 3.00 Å", "Cl": "1 C at 1.79 Å"}, "lowest_mixture_of_other_formulas": [{"formula": "(H3PO4)2·H2O", "space_group": "P2_1/c", "share_of_atoms": 0.576, "formation_energy_eV_per_atom": -1.559, "structure_is_from": "the Materials Project"}, {"formula": "BaCl2·2H2O", "space_group": "P2_1/c", "share_of_atoms": 0.273, "formation_energy_eV_per_atom": -1.739, "structure_is_from": "the Materials Project"}, {"formula": "C", "share_of_atoms": 0.151}], "energy_above_that_mixture_meV_per_atom": 195}, "measured": ["Measured at 120 K: a = 15.773 Å, b = 7.532 Å, c = 14.501 Å and β = 118.24° (Kunnas-Hiltunen et al., Dalton Transactions, 2010; COD 7025633). The relaxed volume is 2.6% smaller. In the measured cell, the relaxed fractional coordinates put every atom but H within 0.10 Å of its measured place, and every H within 0.22 Å. A measured place of H is often rough, above all where it was found with X-rays, which hardly see H and put it too near the atom that it is bonded to.", "Measured: volume 11.50 Å³/atom (120 K, diffraction)."], "structure": {"cell": {"a": 15.695, "b": 7.509, "c": 14.312, "beta": 118.8}, "sites": [["Ba", "4i", 0.2094, 0, 0.4446], ["H", "4i", 0.1536, 0, 0.0195], ["H", "4i", 0.294, 0, 0.9522], ["H", "8j", 0.0193, 0.1038, 0.6896], ["H", "8j", 0.066, 0.3004, 0.457], ["H", "8j", 0.1056, 0.117, 0.0932], ["H", "8j", 0.1155, 0.2646, 0.5788], ["H", "8j", 0.1826, 0.1165, 0.8714], ["C", "4i", 0.1461, 0, 0.0911], ["C", "4i", 0.2266, 0, 0.8771], ["C", "4i", 0.2433, 0, 0.7829], ["C", "4i", 0.2419, 0, 0.1902], ["C", "4i", 0.4959, 0, 0.1955], ["P", "4i", 0.37, 0, 0.716], ["P", "4i", 0.4306, 0, 0.275], ["O", "4i", 0.0169, 0, 0.3085], ["O", "4i", 0.1808, 0, 0.6909], ["O", "4i", 0.2525, 0, 0.2795], ["O", "4i", 0.3188, 0, 0.1718], ["O", "4i", 0.3398, 0, 0.8116], ["O", "8j", 0.0511, 0.3282, 0.6665], ["O", "8j", 0.1282, 0.271, 0.5188], ["O", "8j", 0.159, 0.3296, 0.3441], ["Cl", "8j", 0.0379, 0.3053, 0.8867]], "relaxed_in": "r²SCAN+rVV10", "before_relaxation": {"source": "a measured one from the Crystallography Open Database", "space_group": "C2/m", "cell": {"a": 15.773, "b": 7.532, "c": 14.501, "beta": 118.24}, "sites": [["Ba", "4i", 0.2105, 0, 0.4431], ["H", "4i", 0.1654, 0, 0.0355], ["H", "4i", 0.2939, 0, 0.9417], ["H", "8j", 0.0097, 0.0931, 0.6887], ["H", "8j", 0.0794, 0.3008, 0.4689], ["H", "8j", 0.1162, 0.1062, 0.0933], ["H", "8j", 0.1178, 0.2609, 0.5698], ["H", "8j", 0.1949, 0.1062, 0.8797], ["C", "4i", 0.1531, 0, 0.0957], ["C", "4i", 0.2306, 0, 0.8794], ["C", "4i", 0.2429, 0, 0.7835], ["C", "4i", 0.2463, 0, 0.1943], ["C", "4i", 0.4998, 0, 0.2008], ["P", "4i", 0.3674, 0, 0.7134], ["P", "4i", 0.434, 0, 0.2786], ["O", "4i", 0.0203, 0, 0.3133], ["O", "4i", 0.1795, 0, 0.6949], ["O", "4i", 0.2547, 0, 0.2812], ["O", "4i", 0.3242, 0, 0.1778], ["O", "4i", 0.3381, 0, 0.8078], ["O", "8j", 0.0482, 0.3294, 0.6641], ["O", "8j", 0.1296, 0.2675, 0.5194], ["O", "8j", 0.1617, 0.3317, 0.3462], ["Cl", "8j", 0.0331, 0.3069, 0.8804]]}}, "notes_on_the_results": {"notes": ["DFT reaches this structure both by itself and after a learned potential has taken the relaxation's first steps. No distortion of lower symmetry was looked for, except any that an order of spins or orbitals brings, so the crystal may be unstable against one.", "Through its 10 O, Ba shares faces with 2 Ba, an edge with 1 P, and corners with 2 P. Through its 3 O, P1 shares an edge with 1 Ba, and corners with 2 Ba. Through its 3 O, P2 shares no corner. That count leaves out C and Cl.", "The strongest bonds, judged by their lengths, form layers, and the shortest contact between those is H–H at 2.53 Å. Between atoms other than H it is C–Cl at 3.45 Å.", "The formation energy is relative to bcc Ba, H₂ molecules, graphite, black P (measured enthalpies usually start from red P or else from white P, which lies higher), O₂ molecules and Cl₂ molecules.", "The relaxed crystal is itself among the listed phases, and the Materials Project or the COD lists a sample in its space group.", "No moments survive from a start with parallel spins.", "The band gap is indirect, from a point near k = (0, 0.44, 0) to Γ. The least direct gap lies at Γ. Here k is in the reciprocal axes of the conventional cell."]}, "run_times": {"relaxation_and_ground_state": ["The learned potential PET-MAD, first guess at the structure, which DFT may not use (66 atoms): 2.0 min on 4 vCPUs (AMD EPYC).", "r²SCAN+rVV10 single point, 2 runs (66 atoms, 12 k-points, spin-polarised): 19 s each on 16 vCPUs (AMD EPYC).", "r²SCAN+rVV10 relaxation, 4 runs (66 atoms): from 21 s (12 k-points, 5 steps) to 46 s (12 k-points, 13 steps) on 16 vCPUs (AMD EPYC), summing to 2.1 min.", "r²SCAN+rVV10 single point with band energies, 2 runs (66 atoms, 12 k-points): 15 s (bands at 15 k-points) and 31 s (bands at 62 k-points) on 16 vCPUs (AMD EPYC).", "Together these used 64 vCPU-minutes."]}}